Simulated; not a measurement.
{"formula": "La2Pd2O7", "space_group": "Fd-3m", "property": "effective masses", "method": {"name": "r²SCAN without spin–orbit coupling or phonons, as the bare bands' conductivity masses, averaged over each edge's carriers at 300 K", "program": "The DFT code and BoltzTraP2 26.3.1"}, "notes": ["The distance to the next band is the least at one k-point, among the states within 0.1 eV of the edge."], "caution": "Some of these results are doubtful; see the notes after them.", "values": {"electron_mass_mₑ": 1.1, "electron_density_of_states_mass_mₑ": 1.8, "effective_density_of_conduction_states_at_300_K_per_cm3": 6e+19, "conduction_bottom_at": "Γ", "distance_to_the_next_conduction_band_eV": 0.0, "hole_mass_mₑ": 2.1, "hole_density_of_states_mass_mₑ": 6.6, "effective_density_of_valence_states_at_300_K_per_cm3": 4.3e+20, "valence_top_at": "X", "distance_to_the_next_valence_band_eV": 0.0}, "structure": {"origin_choice": 2, "cell": {"a": 10.509}, "sites": [["La", "16c", 0, 0, 0], ["Pd", "16d", 0.5, 0.5, 0.5], ["O", "8a", 0.125, 0.125, 0.125], ["O", "48f", 0.42, 0.125, 0.125]], "relaxed_in": "r²SCAN", "starting_structure": "a calculated one from the Alexandria database"}, "ground_state": {"method": "r²SCAN", "program": "dft", "energy_above_hull_meV_per_atom": 0, "magnetic_order": "none"}, "notes_on_the_results": {"notes": ["Two bands meet at the conduction bottom.", "Two bands meet at the valence top.", "The gap of these bands, 0.80 eV, is well under HSE06's with spin–orbit coupling, 2.03, so their edges may be other states than the real ones, or have other shapes.", "The remaining notes are on the crystal's structure and ground state.", "In our tests on compounds of Rh, Ir, Pd, Pt or Au with oxygen or a halogen, so narrow a gap in r²SCAN was typically 45 to 65% narrower than HSE06's, which may itself be too wide."], "on_the_method": {"known_error": "These bands' gap is far from HSE06's, which our tests don't cover, and a light band's mass can then be off by a factor of two or more."}}, "run_times": {"this_property": ["r²SCAN single point with band energies (22 atoms, 5×5×5 k-mesh, bands at 16 k-points): 17 s on 4 vCPUs (AMD EPYC).", "r²SCAN single point with band energies, 4 runs (22 atoms, 5×5×5 k-mesh): from 12 s (bands at 94 k-points) to 27 s (bands at 320 k-points) on 16 vCPUs (AMD EPYC), summing to 77 s.", "BoltzTraP2, band interpolation and Boltzmann transport (22 atoms, 7 bands, 166 irreducible k-points): 6 s on 4 vCPUs (AMD EPYC).", "Together these used 22 vCPU-minutes."]}}